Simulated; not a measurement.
{"formula": "Y3Ti2Al9", "space_group": "Immm", "property": "magnetic ordering temperature, exchange couplings and magnons", "method": {"name": "r²SCAN linear response, with a classical Monte Carlo", "program": "The DFT code and UppASD 6.0.2"}, "notes": ["The spins are turned slightly, with all the electrons free to relax, and the energy is mapped on E = −Σ J e·e over pairs of unit vectors, so a positive J favours parallel spins.", "The Curie–Weiss temperature is much rougher than an ordering temperature, and can have the wrong sign where couplings compete.", "A coupling's neighbours are the number of such pairs that an atom of its first site has, on average."], "caution": "Some of these results are doubtful; see the notes after them.", "structure": {"cell": {"a": 4.33, "b": 9.617, "c": 13.228}, "sites": [["Y", "2a", 0, 0, 0], ["Y", "4i", 0, 0, 0.2995], ["Ti", "4h", 0, 0.1807, 0.5], ["Al", "2d", 0.5, 0, 0.5], ["Al", "8l", 0, 0.2818, 0.1339], ["Al", "8l", 0, 0.3616, 0.3416]], "relaxed_in": "r²SCAN", "starting_structure": "a calculated one from the Alexandria database"}, "values": {"neel_temperature_K": 128, "mean_field_temperature_K": 283, "curie_weiss_temperature_K": -197, "model_keeps_the_order": true, "magnon_bandwidth_meV": 145, "mean_spins_with_what_they_induce_μB": {"Ti": 1.08}, "chief_couplings": [{"pair": "Ti–Ti", "distance_Å": 3.48, "neighbours": 1, "spins": "opposed", "J_meV": -40.4}, {"pair": "Ti–Ti", "distance_Å": 5.55, "neighbours": 2, "spins": "opposed", "J_meV": -11.9}, {"pair": "Ti–Ti", "distance_Å": 6.14, "neighbours": 1, "spins": "opposed", "J_meV": -3.0}, {"pair": "Ti–Ti", "distance_Å": 7.09, "neighbours": 4, "spins": "parallel", "J_meV": 1.0}, {"pair": "Ti–Ti", "distance_Å": 7.51, "neighbours": 2, "spins": "opposed", "J_meV": -1.6}, {"pair": "Ti–Ti", "distance_Å": 8.46, "neighbours": 8, "spins": "opposed", "J_meV": 0.7}]}, "ground_state": {"method": "r²SCAN", "program": "dft", "energy_above_hull_meV_per_atom": 88, "magnetic_order": "antiferromagnetic"}, "notes_on_the_results": {"notes": ["In this calculation it is a metal.", "All of one atom's couplings add up to: Ti +73.2 meV. In such a sum each counts as positive where it favours this order. The model fades them out between 12 and 24 Å, and each sum is of the faded ones, though the chief couplings are given whole. In the model, parallel spins lie 62 meV per spin above this order, with the structure held.", "In the model this order is stable against every small turn, so no spiral, canting or other order lies lower.", "In one direction its order has next to no stiffness, since its layers or chains are hardly coupled or since couplings cancel, and a lone layer or chain of such spins never quite orders. So the Monte Carlo's figure is only an estimate: the temperature at which the order spreads across the finite sample that was simulated, or across one of its layers. Whether and where the real crystal orders would depend on its anisotropy and on quantum fluctuations, which are left out.", "The magnons are from linear spin-wave theory without anisotropy, and long waves travel at 65 km/s in the fastest direction and 19 in the slowest. But the long waves depend too much on distant couplings for that to be given as a value. The higher magnons would be broadened by the electrons' spin flips. The model holds these small moments at a fixed size, so its magnons may be far off.", "The response is on a k-mesh of 162 points, with a smearing of 0.1 eV.", "Moments this small change their size as they turn, which the model leaves out, so the temperatures may be wrong by a factor of two or more.", "A metal's distant couplings converge slowly. In our test on 142 metals of up to 16 atoms, by the force theorem, a k-mesh 1.5 times as fine, with the couplings faded out by 36 Å, changed the mean-field temperature by a median 1%. It changed those stiffnesses and magnon speeds that we would give as values by a median 3%, and one in ten by over 14%, and it reversed the order's stability against small turns in 9 of the metals.", "The remaining notes are on the crystal's structure and ground state.", "Only some starts reach its moments, and DFT often gives such a metal moments that the real one lacks, so this one's may not be real."]}, "run_times": {"this_property": ["r²SCAN single point (28 atoms, 36 k-points, spin-polarised, light settings): 15 s on 16 vCPUs (Intel Xeon).", "r²SCAN single point with exchange couplings (28 atoms, 162 k-points, spin-polarised): 11 min on 16 vCPUs (Intel Xeon).", "UppASD, classical Heisenberg Monte Carlo temperature scan with the model's ground state and spin waves (4 spins and 838 couplings per cell, supercells of some thousands of spins): 5.4 min on 2 vCPUs (AMD EPYC).", "Together these used 3.3 vCPU-hours."]}}